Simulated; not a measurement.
{"material": "P4/nmm ZrSiSe(001) on Pnma Pt₂Ge₃(100)", "family": "joints between two conductors", "design": {"substrate": "Pt2Ge3", "film": "ZrSiSe", "fit": 1}, "method": "One abrupt interface between two stoichiometric slabs in vacuum, at 0 K, with the film strained to the substrate. Indices are on the axes of each space group's standard setting. Each crystal was relaxed beforehand in r²SCAN+rVV10 in VASP. The learned potential PET-MAD ranked its faces and endings, and with D3 chose the arrangement, and but for magnetic metals and some other magnets set the film's thinning and inner displacements and each slab's far face, which DFT holds as they are. r²SCAN+rVV10 in our DFT code (PAW, 480 eV, dipole correction) relaxed up to 6 Å on each side of the interface, and the same atoms of each slab alone, for up to three pairs of endings. The values are those of the pair with the highest work of separation less the cost of its two cuts, which is the potential's less what the bare slabs gain in DFT.", "check_against_measurements": {"summary": "The works were compared with published values for 30 pairs. The 6 pairs of solid elements, whose values rest on estimated surface energies, were 0.27 J/m² off (root mean square), but the 24 of a metal on a carbide, nitride or boride, mostly measured as liquid drops and then raised by 28% (the median by which the solid metals' calculated surface energies exceed their liquids' measured surface tensions), were 1.3 J/m² too high on average, and their differences hardly beat predicting none (1.15 against 1.26 J/m²). The work functions of 41 faces, nearly all of elements, were 0.31 eV off, and 0.11 eV too low on average. Works between other compounds, and the distance, are unchecked. About a fifth of the library was added after this comparison: most of its magnets, ordered alloys and semimetals, every crystal of over 24 atoms, and those with Pr, Nd or a noble gas.", "properties": {"work of separation": {"bar": "missed, with an error in a change of 1.18 J/m², against a bar of 0.45 and 1.44 for predicting no change", "least_change_taken_as_resolved": "1.45 J/m²"}, "contact potential": {"bar": "missed, with an error in a change of 0.41 eV, against a bar of 0.30 and 0.82 for predicting no change", "least_change_taken_as_resolved": "0.45 eV"}}}, "warnings": ["Nothing tests how far the two crystals would react in time, or whether this interface could be grown. Other faces, endings or oxygen contents can give very different values."], "caution": "Some of these results are doubtful; see the notes after them.", "substrate": {"formula": "Pt2Ge3", "space_group": "Pnma", "lattice_lengths_A": [16.372, 3.434, 6.205], "face": "(100)", "cells_in_the_ending": 1, "outer_planes_before_relaxing": "Pt, Ge at 1.0 Å, Ge at 1.6 Å, Pt at 2.6 Å", "on_the_relaxed_bare_face": "each element's outermost atom lies at a depth of 0.0 Å for Pt and 0.4 Å for Ge", "bare_work_function_eV": 4.63}, "film": {"formula": "ZrSiSe", "space_group": "P4/nmm", "lattice_lengths_A": [3.61, 3.61, 8.538], "face": "(001)", "cells_in_the_ending": 1, "outer_planes_before_relaxing": "Se, Zr at 1.0 Å", "on_the_relaxed_bare_face": "each element's outermost atom lies at a depth of 0.0 Å for Se, 1.1 Å for Zr and 3.3 Å for Si", "note": "The lattice lengths are the unstrained crystal's, and the bare levels the strained film's.", "bare_work_function_eV": 4.87}, "fit": "5 cells of ZrSiSe(001) on 3 of Pt₂Ge₃(100), with [100] along [010], in 63.9 Å² and 120 atoms; the film is strained by +3.1% and −4.9% in the plane and +1.2% along its normal", "values": {"work_of_separation_J_per_m2": 0.91, "shortest_distance_across_A": 2.62, "contact_potential_eV": 0.25}, "standard_errors": {}, "definitions": {"work_of_separation_J_per_m2": "The energy to part the interface into two relaxed slabs, with the film still strained.", "shortest_distance_across_A": "The shortest distance between an atom of the substrate and one of the film.", "contact_potential_eV": "The film's work function less the substrate's, on the bare faces that join."}, "search": ["the learned potential PET-MAD, with D3's dispersion, relaxed 32 placings of 2 pairs of endings, and has a work of separation of 0.94 J/m² for this one", "Pt₂Ge₃ ends, before relaxing and in one cell of its face, in Pt, Ge at 1.0 Å, Ge at 1.6 Å, Pt at 2.6 Å", "ZrSiSe ends, before relaxing and in one cell of its face, in Se, Zr at 1.0 Å"], "other_endings": ["in the same DFT with Pt₂Ge₃ ending in Ge, Ge at 0.7 Å, Pt₂ at 1.8 Å, Ge at 3.0 Å, which ranks 0.23 J/m² behind: contact potential +0.04 eV and work of separation 0.68 J/m², with a bare work function of 4.84 eV for Pt₂Ge₃ and Se–Ge nearest across (its joined cell's furthest atom, of Ge, moved 0.31 Å)"], "bonding": "shortest distance across 2.62 Å (Se–Pt, the film's atom first); contacts within 1.17 times their covalent radii and 0.7 Å of both atoms' shortest: Se–Pt 9.4 per nm² at 2.62–2.76 Å, Zr–Pt 3.1 per nm² at 3.08–3.33 Å", "structure": {"cell_A": [[3.434, 0.0, 0.0], [0.0, 18.614, 0.0], [0.0, 0.0, 46.08]], "symbols": "Ge Ge Pt Pt Ge Ge Pt Ge Ge Pt Ge Ge Pt Pt Ge Ge Pt Ge Ge Pt Ge Ge Pt Pt Ge Ge Pt Ge Ge Pt Ge Ge Pt Pt Ge Ge Pt Ge Ge Pt Ge Ge Pt Pt Ge Ge Pt Ge Ge Pt Ge Ge Pt Pt Ge Ge Pt Ge Ge Pt Se Zr Si Si Zr Se Se Zr Si Si Zr Se Se Zr Si Si Zr Se Se Zr Si Si Zr Se Se Zr Si Si Zr Se Se Zr Si Si Zr Se Se Zr Si Si Zr Se Se Zr Si Si Zr Se Se Zr Si Si Zr Se Se Zr Si Si Zr Se", "substrate_atoms": 60, "positions_from_the_learned_potential_A": [[2.58, 0.49, 6.93], [0.86, 3.52, 7.58], [0.86, 1.18, 8.68], [2.58, 4.95, 8.81], [2.58, 2.7, 9.87], [0.86, 5.65, 10.57], [0.86, 1.81, 11.55], [0.86, 4.09, 12.54], [2.58, 0.99, 13.14], [2.58, 4.91, 14.14], [2.58, 2.55, 15.1], [0.86, 5.82, 15.77], [0.86, 1.89, 16.82], [2.57, 4.33, 17.08], [2.58, 0.39, 18.1], [0.86, 3.63, 18.8], [0.86, 1.2, 19.82], [0.85, 5.23, 20.73], [2.58, 2.12, 21.33], [2.57, 4.38, 22.21], [2.58, 6.7, 6.93], [0.86, 9.72, 7.58], [0.86, 7.38, 8.68], [2.58, 11.16, 8.81], [2.58, 8.9, 9.87], [0.86, 11.85, 10.57], [0.86, 8.01, 11.55], [0.86, 10.29, 12.54], [2.58, 7.19, 13.14], [2.58, 11.12, 14.14], [2.58, 8.76, 15.1], [0.86, 12.03, 15.77], [0.86, 8.09, 16.82], [2.57, 10.53, 17.02], [2.58, 6.62, 18.16], [0.86, 9.81, 18.68], [0.86, 7.58, 19.85], [0.85, 11.41, 20.47], [2.58, 8.67, 21.36], [2.57, 11.1, 22.1], [2.58, 12.9, 6.93], [0.86, 15.93, 7.58], [0.86, 13.59, 8.68], [2.58, 17.36, 8.81], [2.58, 15.11, 9.87], [0.86, 18.05, 10.57], [0.86, 14.22, 11.55], [0.86, 16.5, 12.54], [2.58, 13.39, 13.14], [2.58, 17.32, 14.14], [2.58, 14.96, 15.1], [0.86, 18.23, 15.77], [0.86, 14.3, 16.82], [2.57, 16.73, 17.04], [2.57, 12.82, 18.01], [0.86, 16.09, 18.76], [0.86, 13.7, 19.63], [0.86, 17.49, 20.83], [2.57, 13.83, 21.44], [2.57, 16.36, 22.1], [2.57, 13.44, 39.15], [0.85, 11.57, 38.01], [0.85, 13.44, 35.88], [2.57, 11.57, 35.84], [2.57, 13.44, 33.7], [0.86, 11.57, 32.65], [2.57, 13.44, 30.44], [0.86, 11.57, 29.39], [0.86, 13.44, 27.24], [2.57, 11.56, 27.21], [2.57, 13.45, 25.09], [0.86, 11.5, 24.1], [2.57, 9.71, 39.15], [0.85, 7.85, 38.01], [0.85, 9.71, 35.88], [2.57, 7.85, 35.84], [2.57, 9.71, 33.7], [0.86, 7.85, 32.65], [2.57, 9.71, 30.44], [0.86, 7.85, 29.39], [0.86, 9.7, 27.27], [2.57, 7.84, 27.24], [2.57, 9.63, 25.11], [0.85, 7.82, 23.9], [2.57, 5.99, 39.15], [0.85, 4.13, 38.01], [0.85, 5.99, 35.88], [2.57, 4.13, 35.84], [2.57, 5.99, 33.7], [0.86, 4.13, 32.65], [2.57, 5.99, 30.44], [0.86, 4.13, 29.39], [0.85, 5.99, 27.28], [2.57, 4.13, 27.23], [2.57, 6.03, 25.12], [0.86, 4.14, 24.16], [2.57, 2.27, 39.15], [0.85, 0.41, 38.01], [0.85, 2.27, 35.88], [2.57, 0.41, 35.84], [2.57, 2.27, 33.7], [0.86, 0.41, 32.65], [2.57, 2.27, 30.44], [0.86, 0.41, 29.39], [0.86, 2.26, 27.27], [2.57, 0.41, 27.23], [2.57, 2.22, 25.11], [0.86, 0.46, 23.89], [2.57, 17.16, 39.15], [0.85, 15.3, 38.01], [0.85, 17.16, 35.88], [2.57, 15.3, 35.84], [2.57, 17.16, 33.7], [0.86, 15.3, 32.65], [2.57, 17.16, 30.44], [0.86, 15.3, 29.39], [0.86, 17.17, 27.25], [2.57, 15.32, 27.2], [2.57, 17.23, 25.08], [0.86, 15.37, 24.01]], "relaxed_positions_A": [[2.58, 0.49, 6.93], [0.86, 3.52, 7.58], [0.86, 1.18, 8.68], [2.58, 4.95, 8.81], [2.58, 2.7, 9.87], [0.86, 5.65, 10.57], [0.86, 1.81, 11.55], [0.86, 4.09, 12.54], [2.58, 0.99, 13.14], [2.58, 4.91, 14.14], [2.58, 2.55, 15.1], [0.86, 5.82, 15.77], [0.86, 1.89, 16.82], [2.58, 4.32, 17.07], [2.58, 0.38, 18.1], [0.86, 3.62, 18.81], [0.86, 1.2, 19.82], [0.86, 5.26, 20.74], [2.58, 2.12, 21.32], [2.57, 4.39, 22.19], [2.58, 6.7, 6.93], [0.86, 9.72, 7.58], [0.86, 7.38, 8.68], [2.58, 11.16, 8.81], [2.58, 8.9, 9.87], [0.86, 11.85, 10.57], [0.86, 8.01, 11.55], [0.86, 10.29, 12.54], [2.58, 7.19, 13.14], [2.58, 11.12, 14.14], [2.58, 8.76, 15.1], [0.86, 12.03, 15.77], [0.86, 8.09, 16.82], [2.58, 10.53, 17.01], [2.58, 6.61, 18.15], [0.86, 9.82, 18.69], [0.86, 7.59, 19.85], [0.86, 11.43, 20.5], [2.58, 8.66, 21.33], [2.57, 11.06, 22.13], [2.58, 12.9, 6.93], [0.86, 15.93, 7.58], [0.86, 13.59, 8.68], [2.58, 17.36, 8.81], [2.58, 15.11, 9.87], [0.86, 18.05, 10.57], [0.86, 14.22, 11.55], [0.86, 16.5, 12.54], [2.58, 13.39, 13.14], [2.58, 17.32, 14.14], [2.58, 14.96, 15.1], [0.86, 18.23, 15.77], [0.86, 14.3, 16.82], [2.58, 16.72, 17.03], [2.58, 12.82, 18.01], [0.86, 16.08, 18.74], [0.86, 13.71, 19.64], [0.86, 17.5, 20.82], [2.58, 13.87, 21.45], [2.57, 16.43, 22.15], [2.57, 13.42, 39.2], [0.85, 11.56, 38.05], [0.85, 13.42, 35.92], [2.57, 11.56, 35.88], [2.58, 13.42, 33.74], [0.86, 11.56, 32.69], [2.57, 13.42, 30.48], [0.86, 11.56, 29.43], [0.86, 13.43, 27.26], [2.57, 11.56, 27.24], [2.57, 13.43, 25.09], [0.86, 11.48, 24.11], [2.57, 9.7, 39.2], [0.85, 7.84, 38.05], [0.85, 9.7, 35.92], [2.57, 7.84, 35.88], [2.58, 9.7, 33.74], [0.86, 7.84, 32.69], [2.57, 9.7, 30.48], [0.86, 7.84, 29.43], [0.86, 9.69, 27.3], [2.57, 7.83, 27.27], [2.57, 9.61, 25.13], [0.86, 7.79, 23.96], [2.57, 5.98, 39.2], [0.85, 4.12, 38.05], [0.85, 5.98, 35.92], [2.57, 4.12, 35.88], [2.58, 5.98, 33.74], [0.86, 4.12, 32.69], [2.57, 5.98, 30.48], [0.86, 4.12, 29.43], [0.86, 5.98, 27.31], [2.57, 4.11, 27.26], [2.57, 6.01, 25.16], [0.86, 4.14, 24.15], [2.57, 2.26, 39.2], [0.85, 0.39, 38.05], [0.85, 2.26, 35.92], [2.57, 0.39, 35.88], [2.58, 2.26, 33.74], [0.86, 0.39, 32.69], [2.57, 2.26, 30.48], [0.86, 0.39, 29.43], [0.86, 2.26, 27.29], [2.57, 0.4, 27.26], [2.57, 2.21, 25.12], [0.86, 0.44, 23.94], [2.57, 17.15, 39.2], [0.85, 15.28, 38.05], [0.85, 17.15, 35.92], [2.57, 15.28, 35.88], [2.58, 17.15, 33.74], [0.86, 15.28, 32.69], [2.57, 17.15, 30.48], [0.86, 15.28, 29.43], [0.86, 17.16, 27.29], [2.57, 15.3, 27.23], [2.57, 17.22, 25.12], [0.86, 15.36, 24.02]], "largest_force_eV_per_A": 0.014}, "notes_on_the_results": {"warnings": ["ZrSiSe has few states at its Fermi level, which its faces, strain or doping can therefore move, and it's calculated without spin–orbit coupling.", "Alone, the slab of Pt₂Ge₃ has rearranged, moving an atom of Pt by 1.9 Å. Its bare levels are that slab's, and the work is measured against it."]}, "run_times": ["structure search with the learned potential PET-MAD and D3 (120 atoms): 226 s on 16 vCPUs (AMD EPYC).", "r²SCAN+rVV10 relaxation of a slab in our DFT code, 5 runs (60 to 120 atoms): 94 to 633 s each on 16 vCPUs (AMD EPYC, Intel Xeon).", "r²SCAN+rVV10 single point of a slab in our DFT code, 4 runs (60 to 120 atoms): 124 to 579 s each on 60 vCPUs (Intel Xeon).", "r²SCAN+rVV10 single point of a slab in our DFT code (60 atoms): 170 s on 16 vCPUs (AMD EPYC)."]}